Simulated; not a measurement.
{"formula": "VAu7", "space_group": "Fm-3m", "property": "Mössbauer parameters", "of": {"nucleus": "197Au"}, "method": {"name": "r²SCAN", "program": "dft", "known_error": "Those of linear gold(I) were 11 to 38% too small, and those of square-planar gold(III) up to 1.9 mm/s off, most of all where the measured one is near zero. These runs use the DFT code's usual PAW data, as the ground state did."}, "notes": ["The hyperfine field rests on the calculated magnetic order, leaves out its orbital and dipolar parts, which can be as large, and isn't given as a value. It has hardly been tested at this nucleus, and may be several times off.", "Spin–orbit coupling is left out, which can move the gradients at and beside Au. In our tests it moved some heavy elements' by next to nothing, and Bi's in Bi₂Se₃ by over half.", "The gradients are those of the magnetic state, whose order, uneven filling of the orbitals or slight distortion can give a site a gradient or an asymmetry that the structure's symmetry forbids.", "The line was fitted to shifts from −1.47 to +2.45 mm/s, so one outside that range may be further off.", "The remaining notes are on the crystal's structure and ground state.", "r²SCAN can give a metal moments that are too large, or that the real one lacks, and can choose the wrong order."], "structure": {"cell": {"a": 8.22}, "sites": [["V", "4a", 0, 0, 0], ["Au", "4b", 0.5, 0.5, 0.5], ["Au", "24d", 0, 0.25, 0.25]], "relaxed_in": "r²SCAN", "starting_structure": "a calculated one from the Alexandria database"}, "values": {"sites": {"Au1": {"isomer_shift_mm_per_s": null, "quadrupole_splitting_mm_per_s": 0, "contact_hyperfine_field_T": null}, "Au2": {"isomer_shift_mm_per_s": null, "quadrupole_splitting_mm_per_s": 0.73, "Vzz_1e21_V_per_m2": 6.75, "asymmetry": 0.38, "Vzz_axis": "along ⟨110⟩ (towards a neighbouring V)", "contact_hyperfine_field_T": null}}}, "ground_state": {"method": "r²SCAN", "program": "dft", "energy_above_hull_meV_per_atom": 83, "magnetic_order": "ferromagnetic"}, "notes_on_the_results": {"notes": ["The parameters are for atoms at rest. Velocities are for the γ ray of 77.3 keV. The splitting has the sign of eQVzz, for the ground level's tabulated quadrupole moment Q of +547 mb (Stone, IAEA, INDC(NDS)-0833, 2021). A site's number counts its element's sites in the structure's order.", "At Au1 the isomer shift comes out as −1.91 mm/s.", "At Au1 the calculation gives a contact hyperfine field of −47.9 T, counted as positive along the crystal's net spin moment.", "At Au2 the isomer shift comes out as +0.25 mm/s.", "At Au2 the calculation gives a contact hyperfine field of −0.4 T, counted as positive along the crystal's net spin moment.", "By Löwdin's projections in the DFT code, Au1's d orbitals hold 9.78 electrons; Au2's d orbitals hold 9.75 electrons, and dxy + dx²−y² − (dxz + dyz)/2 − dz² is +0.04, with z along the axis of Vzz. These counts move charge from anions to cations, so they compare only between sites with like neighbours, and to about 0.03 electron. A positive imbalance makes Vzz more positive, but uneven p orbitals, which aren't counted, often outweigh it.", "The isomer shift is against a source in Pt, from the density at the nucleus by a straight line that is fitted to the measured shifts of 12 sites. It misses those by nearly a fifth of their range, so the shift isn't given as a value."]}, "run_times": {"this_property": ["r²SCAN single point with electric field gradients, 3 runs (8 atoms, 14×14×14 k-mesh, spin-polarised): 62 s to 2.6 min each on 4 vCPUs (Intel Xeon), summing to 5.2 min.", "r²SCAN search for the lowest filling of the orbitals with electric field gradients (8 atoms, 14×14×14 k-mesh, spin-polarised): 3.7 min on 4 vCPUs (Intel Xeon).", "r²SCAN single point with electric field gradients on a coarser k-mesh as a check, 3 runs (8 atoms, 11×11×11 k-mesh, spin-polarised): 41 s to 1.7 min each on 4 vCPUs (Intel Xeon), summing to 3.2 min.", "r²SCAN search for the lowest filling of the orbitals with electric field gradients on a coarser k-mesh as a check (8 atoms, 11×11×11 k-mesh, spin-polarised): 75 s on 4 vCPUs (Intel Xeon).", "r²SCAN single point (8 atoms, 9×9×9 k-mesh, spin-polarised): 53 s on 4 vCPUs (Intel Xeon).", "Together these used 57 vCPU-minutes."]}}